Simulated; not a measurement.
{"formula": "Au3Zn8", "space_group": "C2/m", "property": "Mössbauer parameters", "of": {"nucleus": "197Au"}, "method": {"name": "r²SCAN", "program": "dft", "known_error": "Those of linear gold(I) were 11 to 38% too small, and those of square-planar gold(III) up to 1.9 mm/s off, most of all where the measured one is near zero."}, "notes": ["Spin–orbit coupling is left out, which can move the gradients at and beside Au. In our tests it moved some heavy elements' by next to nothing, and Bi's in Bi₂Se₃ by over half.", "The line was fitted to shifts from −1.47 to +2.45 mm/s, so one outside that range may be further off."], "caution": "Some of these results are doubtful; see the notes after them.", "structure": {"cell": {"a": 8.712, "b": 3.863, "c": 10.007, "beta": 104.25}, "sites": [["Au", "2a", 0, 0, 0], ["Au", "4i", 0.1016, 0, 0.6446], ["Zn", "4i", 0.1776, 0, 0.2732], ["Zn", "4i", 0.2755, 0, 0.9128], ["Zn", "4i", 0.3675, 0, 0.5468], ["Zn", "4i", 0.4542, 0, 0.1835]], "relaxed_in": "r²SCAN", "starting_structure": "a calculated one from the Alexandria database"}, "values": {"sites": {"Au1": {"isomer_shift_mm_per_s": null, "quadrupole_splitting_mm_per_s": -0.98, "Vzz_1e21_V_per_m2": -9.02, "asymmetry": 0.4, "Vzz_axis": "at 45° to its shortest bond (to Zn)"}, "Au2": {"isomer_shift_mm_per_s": null, "quadrupole_splitting_mm_per_s": -0.71, "Vzz_1e21_V_per_m2": -6.67, "asymmetry": 0.12, "Vzz_axis": "along a"}}}, "ground_state": {"method": "r²SCAN", "program": "dft", "energy_above_hull_meV_per_atom": 31, "magnetic_order": "none"}, "notes_on_the_results": {"notes": ["The parameters are for atoms at rest. Velocities are for the γ ray of 77.3 keV. The splitting has the sign of eQVzz, for the ground level's tabulated quadrupole moment Q of +547 mb (Stone, IAEA, INDC(NDS)-0833, 2021). A site's number counts its element's sites in the structure's order.", "At Au1 the isomer shift comes out as +2.71 mm/s.", "At Au1, a coarser mesh of k-points changes the quadrupole splitting by 0.06 mm/s.", "At Au2 the isomer shift comes out as +2.33 mm/s.", "At Au2, a coarser mesh of k-points changes the quadrupole splitting by 0.04 mm/s.", "By Löwdin's projections in the DFT code, Au1's d orbitals hold 9.75 electrons, and dxy + dx²−y² − (dxz + dyz)/2 − dz² is 0.00, with z along the axis of Vzz; Au2's d orbitals hold 9.75 electrons, and dxy + dx²−y² − (dxz + dyz)/2 − dz² is +0.01, with z along the axis of Vzz. These counts move charge from anions to cations, so they compare only between sites with like neighbours, and to about 0.03 electron. A positive imbalance makes Vzz more positive, but uneven p orbitals, which aren't counted, often outweigh it.", "The isomer shift is against a source in Pt, from the density at the nucleus by a straight line that is fitted to the measured shifts of 12 sites. It misses those by nearly a fifth of their range, so the shift isn't given as a value."]}, "run_times": {"this_property": ["r²SCAN single point with electric field gradients (11 atoms, 1,200 k-points): 69 s on 4 vCPUs (Intel Xeon).", "r²SCAN single point with electric field gradients on a coarser k-mesh as a check (11 atoms, 540 k-points): 80 s on 4 vCPUs (Intel Xeon).", "r²SCAN single point (11 atoms, 540 k-points): 37 s on 16 vCPUs (Intel Xeon).", "Together these used 20 vCPU-minutes."]}}